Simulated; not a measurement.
{"formula": "C10H8Cl4O6Pb", "space_group": "C2/c", "property": "point defect", "of": {"defect": "F on O's site", "site": ["O", "8f", 0.1659, 0.1355, 0.4002]}, "method": {"name": "r²SCAN+rVV10 supercell at one k-point, searched from several starting structures in PBEsol, corrected for its size, and set against HSE06's band edges", "program": "VASP 6.6.1, with our DFT code for the band edges and the permittivity, and pydefect 0.10.1 for the correction"}, "notes": ["Charges from +1 to −1 were calculated, in a supercell of 116 atoms whose images lie 12.4 Å apart. There, at one mean-value k-point, away from Γ, VASP relaxed 13 defect structures with PBEsol, and then, with r²SCAN+rVV10, the best at each charge that the defect held. A relaxation stops, often at its first step in the second functional, once it is predicted to gain under 4 meV more in the first or 8 meV in the second, and that gain is counted. One that runs out of steps may have up to 50 meV left. The size correction (after Kumagai and Oba) uses a static permittivity of 4.3 to 5.6 by axis. Of three sites it is on the one that is lowest at a charge of +1, by 0.50 and 0.54 eV in PBEsol. Its other charges were started only there, and on another site its levels may differ.", "Only the nearest neighbours are listed, so longer bonds may be left out.", "The remaining notes are on the crystal's structure and ground state.", "The gap in r²SCAN+rVV10 is typically 20 to 30% too narrow, by our tests."], "caution": "Some of these results are doubtful; see the notes after them.", "structure": {"cell": {"a": 12.976, "b": 15.784, "c": 7.795, "beta": 96.84}, "sites": [["Pb", "4e", 0, 0.048, 0.25], ["H", "8f", 0.1599, 0.123, 0.5217], ["H", "8f", 0.1851, 0.4113, 0.5262], ["H", "8f", 0.1924, 0.318, 0.6547], ["H", "8f", 0.2306, 0.4174, 0.7499], ["C", "8f", 0.1323, 0.1012, 0.8732], ["C", "8f", 0.1434, 0.247, 1.0047], ["C", "8f", 0.1932, 0.1788, 0.9368], ["C", "8f", 0.1999, 0.3179, 0.0673], ["C", "8f", 0.2298, 0.3786, 0.6337], ["O", "8f", 0.1007, 0.0534, 0.9851], ["O", "8f", 0.1166, 0.0873, 0.7144], ["O", "8f", 0.1659, 0.1355, 0.4002], ["Cl", "8f", 0.0116, 0.243, 1.0107], ["Cl", "8f", 0.1372, 0.4038, 0.1435]], "relaxed_in": "r²SCAN+rVV10", "starting_structure": "a measured one from the Crystallography Open Database"}, "values": {"stable_charges": null, "transition_levels": null, "formation_energy_with_fermi_level_at_valence_band_top_eV": null, "formation_energy_with_fermi_level_in_mid_gap_eV": null}, "ground_state": {"method": "r²SCAN+rVV10", "program": "our DFT code", "energy_above_hull_meV_per_atom": 291, "magnetic_order": "none"}, "notes_on_the_results": {"notes": ["The band edges are HSE06's, by our DFT code, 4.7 eV apart. Aligned by the mean electrostatic potential, HSE06's valence-band top lies 0.55 eV below r²SCAN+rVV10's, and its conduction-band bottom 0.37 eV above r²SCAN+rVV10's, whose gap is 3.76 eV with the supercell's settings. These values leave out spin–orbit coupling, which narrows the ground state's gap by 0.07 eV. Unless it is said below, a deep level stays put while those edges move, so its depth changes by that edge's shift.", "The defect's levels aren't settled, since at a charge of −1 a run didn't finish or didn't settle.", "The study goes on without counting those runs of the defect, so none of the numbers below is settled. As the Fermi level rises through the gap, the defect's charge goes from +1 to −1. (+1/−1) lies 2.20 eV above the valence-band top and 2.47 eV below the conduction-band bottom. It takes more than one electron at once (negative U), and there the charge 0 lies 0.43 eV higher with its hole self-trapped (and its self-interaction taken out). A missing state could only deepen the donor level.", "At a charge of +1, it has 1 C at 1.44 Å and 1 H at 1.62 Å, where O had 1 H at 0.98 Å and 1 C at 1.43 Å, and lies 0.9 Å off the site, and one H atom has moved 0.9 Å away from the defect's site. At a charge of −1, it has 1 Pb at 2.18 Å, where O had 1 H at 0.98 Å (of which 1 H is now 2.67 Å away), and lies 1.1 Å off the site, and 2 H atoms have moved 1.2 to 1.6 Å off their sites.", "Formation energy, not settled: 0.81 eV with the Fermi level in mid-gap (−1.26 eV at the valence-band top and −1.53 eV at the conduction-band bottom), with chemical potentials, counted from the elements at 0 K, of −2.94 eV for F and −2.08 eV for O, in equilibrium with elemental C, solid CO₂ from the Materials Project, solid (H₃O)Cl from the Materials Project, solid (H₃O)Cl·2H₂O from the Materials Project and solid (H₃O)F from the Materials Project. By these energies the crystal can't form from Cl₂, H₂ and O₂ at 1000 K and 1 bar (−1.20 eV for Cl, −0.71 eV for H and −1.10 eV for O), so, of the growths that its competing phases allow, the one that needs the least of those gases is taken, whether or not it is the best. Where the energy is below zero, the defect would form until it had moved the Fermi level. These energies put the crystal 291 meV per atom above its competing phases of other formulas, so it is taken as level with them, which narrows the chemical potentials' range or fixes them.", "At a charge of 0 the defect can capture an electron from the conduction-band bottom, which frees 2.90 eV. Its luminescence isn't settled, since its levels aren't, so these numbers are only for information. The atoms then move, by 8.3 amu^½ Å in mass-weighted distance, and give 1.10 eV to phonons, so the emission peaks at 1.80 eV. Of that relaxation, 0.26 eV is the correction for the cell's size, mostly for the ions' polarisation beyond it. The motion and its forces are only those within the cell. By the forces that set off that motion, the phonons' mean energy is 59 meV, and so the Huang–Rhys factor is 19. That makes the band 0.60 eV wide at half its height in the cold, and 0.67 eV at 300 K. The two states' parabolas cross 0.73 eV up, which is the classical barrier to capture without light. Any error in HSE06's gap passes into these energies. This capture is at the level (0/−1), 1.77 eV above the valence-band top and 2.90 eV below the conduction-band bottom. That isn't among the levels above, since the state at a charge of 0 misses being stable by 0.43 eV where it comes nearest. In that state the hole traps itself. 36% of its orbital is on one Pb, with 23% on one F and 20% in all on three O nearby. The Pb's bond to F, of 2.18 Å, shortens by 0.09 Å, and its bond to O, of 2.53 Å, shortens by 0.06 Å. The Pb moves 0.22 Å relative to those neighbours.", "At a charge of −1 at least one starting structure didn't settle, or rearranged the whole cell, and is left out.", "The remaining notes are on the crystal's structure and ground state.", "Its volume ends 5% smaller than in the measured structure from which it began."], "on_the_method": {"known_error": "Twenty donors' levels were 0.15 eV from measured ones on average, but the seven deeper than 0.1 eV were 0.4 off and the worst 1.4; formation energies were 0.5 eV off for Schottky and Frenkel pairs, nearly all in halides, and a like calculation of neutral oxygen vacancies was 0.8 eV off."}}, "run_times": {"this_property": ["Our DFT code, r²SCAN single point, 2 runs (58 atoms): 10 s (12 k-points) and 22 s (54 k-points) on 16 vCPUs (AMD EPYC).", "Our DFT code, r²SCAN single point with band energies, 4 runs (58 atoms): from 14 s (12 k-points, bands at 10 k-points) to 28 s (12 k-points, bands at 47 k-points) on 16 vCPUs (AMD EPYC), summing to 79 s.", "Our DFT code, HSE06 single point with band energies (58 atoms, 8 k-points, bands at 1 k-point): 2.4 min on 32 vCPUs (AMD EPYC).", "Our DFT code, r²SCAN DFPT Γ-point phonons, permittivity and Born charges with their ground state (58 atoms, 12 k-points, further k-points of its own for the field's response): 2.6 min on 16 vCPUs (AMD EPYC).", "pydefect, finite-size charge corrections, 23 runs: 2 to 4 s each on 4 vCPUs, summing to 53 s.", "Its runs, timed or not, include those on the perfect crystal, and any on an element, but not those behind its hull of competing phases."]}}